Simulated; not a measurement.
{"fragment": "cyclo[C(CH2)CCCHCH(O)]", "formula": "C6H4O", "face": "Ir(100)", "about": "Part of a network of reactions for the thermal atomic layer deposition of Ir on itself. The slab was cut from the crystal at rev-vdW-DF2's lattice (a = 3.859 Å), and is 7.7 Å thick, with its lowest 60% of atoms held. In rev-vdW-DF2 its surface energy is 22% above that of the lowest face that was tried, (111). In rev-vdW-DF2's tests of this slab with Cl, CO and an adatom, a finer k-mesh than the energies' moved an energy of adsorption by up to 0.009 eV (0.5%), a wider cell (where the site was the same) by 0.02 eV (0.9%), and more held layers by 0.06 eV (3.3%), where the percentages are of those energies' mean size. This face is as it was cut. A real clean Ir(100) takes on a denser, nearly hexagonal top layer, which many adsorbates undo, and which wasn't calculated.", "method": "Plane-wave PAW DFT. rev-vdW-DF2 made the structures and vibrations, from starts that learned potentials proposed, and r²SCAN+rVV10, optB88-vdW and RPBE are single points on those structures. optB88-vdW is close kin to rev-vdW-DF2, so their agreement shows little, and RPBE has no dispersion, so it binds large fragments too weakly. A star marks what is adsorbed. Each fragment is alone in its cell on a clean face, where a film that grows is crowded and rough. Energies are electronic, with no zero-point energy unless they say so. The slab is Ir80, with its lowest 48 atoms held, in a cell of 1.19 nm² by 25 Å, with a dipole correction. Its k-mesh is 2×2 shifted for structures and 3×3 shifted for energies, which are extrapolated from a Gaussian smearing of 0.2 eV. Each energy had a search for lower electronic states. rev-vdW-DF2's also tested for a magnet, and the other methods have spin only where it found one. Free molecules and solids were relaxed in rev-vdW-DF2 too, in cells and meshes of their own, and each method has one cutoff for them and the slab. Atoms count as bonded within 1.22 times the sum of their covalent radii plus 0.1 Å, and hollows of different stacking aren't told apart. Wavenumbers are with the slab held still, so by the reduced mass the stretch of a bond to one of its atoms is too low, by up to about half where that atom is much the lighter.", "search": "The learned potential PET-MAD relaxed 112 starts, which were made by docking it at random sites. It then tried 96 changes to the lowest. Another learned potential relaxed 144 more starts. DFT relaxed 3 of the proposed structures.", "known_errors": ["Against 9 binding energies of H, O and small molecules on Ru, Rh and Ir, derived from measurements, the mean absolute error was 0.33 eV (29% of the mean size) in rev-vdW-DF2, 0.49 (43%) in r²SCAN+rVV10, 0.33 (29%) in optB88-vdW and 0.29 (25%) in RPBE. In rev-vdW-DF2, all of them were too strong. RPBE's error is mostly that of NH₃ and two alkanes, which it binds too weakly or not at all. In rev-vdW-DF2, 7 differences between them of over 0.2 eV (0.61 on average) were 25% off, and 100% had the right sign. So rev-vdW-DF2 missed our pass mark (0.2 eV and 25%, with differences under 50% off and 85% right in sign). Trends between faces are barely tested. No measured case had a halogen, a precursor or a large ligand, or was on Mo or a compound.", "A random 75 early fragments were searched again, about three times as hard and from another seed. In rev-vdW-DF2 that found a state over 0.1 eV lower (3% of a mean formation energy) in 6 of them, by at most 0.8 eV. The larger ones among them had had about 50 to 65 starts on PET-MAD, where later ones have 112."], "first_starts_that_became_something_else_on_PET-MAD": {"cyclo[C(CH2)C(O)CHCC]* + H*": 12, "[CH2][C]1[C][C][CH]2[O][CH]12*": 1, "CH2C(C)CH(O)CHC*": 1, "[C]1[C][C]2[CH2][O][CH]2[CH]1*": 1, "others": 1}, "formation_energy_eV": {"reaction": "6 CH4(g) + H2O(g) → cyclo[C(CH2)CCCHCH(O)]* + 11 H2(g)", "rev-vdW-DF2": 6.41, "r²SCAN+rVV10": 7.07, "optB88-vdW": 6.53, "RPBE": 8.94, "range": "2.53 eV, 35% of their mean size (0.66 eV without RPBE)", "signs": "agree"}, "in_rev-vdW-DF2": {"bonded": "C to 1 Ir (×3); C to 2 Ir (×2); O to 1 Ir", "bonds_to_the_slab_Å": {"C1–Ir(s)": [2.22], "C4–Ir(s)": [2.1], "C5–Ir(s)": [2.01, 2.17], "C6–Ir(s)": [2.11, 2.19], "C7–Ir(s)": [2.14], "O11–Ir(s)": [2.05]}, "own_bonds_Å": {"C1–C4": 1.49, "C4–C5": 1.46, "C5–C6": 1.47, "C6–C7": 1.46, "C4–C9": 1.55, "C7–C9": 1.58, "C9–O11": 1.43}, "bader_charge_e": -0.93, "bader_charges_e": {"C1": -0.11, "C4": -0.09, "C5": -0.23, "C6": -0.22, "C7": -0.11, "C9": 0.51, "O11": -0.9}, "work_function_eV": {"clean": 5.81, "with_it": 5.21}, "d_band_centre_of_the_bonded_atoms_when_clean_eV": -2.02, "largest_move_of_a_slab_atom_Å": 0.17, "wavenumbers_cm-1": "115 197 240 258 365 393 414 442 478 519 564 596 639 679 753 826 838 868 902 984 996 1023 1107 1140 1165 1230 1242 1271 1371 2883 2958 3040 3071", "poses_and_their_eV_above_it_on_the_structures_mesh": [["C to 1 Ir (×3); C to 2 Ir (×2); O to 1 Ir", 0.0], ["C to 1 Ir (×3); C to 2 Ir (×2); O to 2 Ir", 0.75]], "structure_Å": "C1 0.00 0.00 2.09; H2 0.48 -0.88 2.53; H3 0.29 0.93 2.59; C4 -1.47 -0.15 1.95; C5 -2.14 -1.34 1.43; C6 -3.60 -1.20 1.51; C7 -3.90 0.09 2.12; H8 -4.77 0.28 2.75; C9 -2.55 0.83 2.48; H10 -2.50 0.94 3.58; O11 -2.40 2.17 1.99; Ir(s) 0.96 0.08 0.08; Ir(s) -1.69 0.11 -0.12; Ir(s) -1.67 -2.74 0.08; Ir(s) -4.44 -2.59 0.16; Ir(s) -4.46 0.18 0.05; Ir(s) -1.76 2.76 0.13"}, "run_times": ["a search for a fragment's poses with the learned potential PET-MAD (91 atoms): 688 s on 16 vCPUs (AMD EPYC).", "relaxations with a learned potential, and not DFT (91 atoms): 16 s on one shared H100.", "rev-vdW-DF2 relaxation of a slab, 4 runs (80 to 91 atoms): 58 to 394 s each on 16 vCPUs (Intel Xeon).", "rev-vdW-DF2 single point on a slab, with a search for lower electronic states, 3 runs (80 to 91 atoms): 29 to 1,433 s each on 16 vCPUs (AMD EPYC, Intel Xeon).", "r²SCAN+rVV10 single point on a slab, with a search for lower electronic states, 2 runs (80 to 91 atoms): 193 to 225 s each on 16 vCPUs (AMD EPYC).", "optB88-vdW single point on a slab, with a search for lower electronic states, 2 runs (80 to 91 atoms): 49 to 84 s each on 16 vCPUs (AMD EPYC).", "RPBE single point on a slab, with a search for lower electronic states, 2 runs (80 to 91 atoms): 56 to 196 s each on 16 vCPUs (AMD EPYC, Intel Xeon).", "rev-vdW-DF2 force constants of an adsorbate by finite differences in the DFT code, 2 runs (91 atoms): 836 to 900 s each on 16 vCPUs (AMD EPYC)."]}